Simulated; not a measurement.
{"formula": "K2CuPt2O6", "space_group": "C2/m", "property": "magnetic ground state among collinear orders", "method": {"name": "r²SCAN", "program": "dft", "known_error": "On insulators without a U in our tests, it told rightly whether a magnet has a net moment or is an antiferromagnet in 124 of 135, missed measured ordered moments by 0.4 μB on average, and gave an order to 9 of 22 that really have none. Its competing phases and elements may have used any of our builds. Put on one zero, their energies agreed within 0.13 meV per atom in nine of ten, but about one magnetic run in fifty ended in another state."}, "notes": ["The moments are spins alone, and a site's is that within a sphere whose radius is about 0.4 of its atom's shortest bond.", "A label such as O1 counts that element's sites, in the structure's order.", "The values with spin–orbit coupling rest on a further run, with no atom moved and the spins started along c. All the others leave it out."], "caution": "Some of these results are doubtful; see the notes after them.", "values": {"magnetic_order": "antiferromagnetic", "kind_of_order_is_decided_in_this_method": false, "net_moment_μB_per_formula_unit": 0.0, "site_moments_μB": {"Cu": [0.67, -0.67], "O1": [0.09, -0.09], "O2": [0.03, -0.03]}, "with_spin_orbit": {"sizes_of_spin_moments_μB": {"Cu": 0.67}}, "without_it_on_the_same_k_points": {"sizes_of_spin_moments_μB": {"Cu": 0.67}}, "list_of_orders": [{"order": "the ground state's order (spins opposed in all of the Cu–Cu pairs at 5.31 Å, half at 5.48 Å and none at 6.24 Å)", "energy_meV_per_magnetic_atom": -0.4}, {"order": "spins opposed in all of the Cu–Cu pairs at 5.31 Å, half at 5.48 Å and all at 6.24 Å", "energy_meV_per_magnetic_atom": -0.4}, {"order": "spins opposed in none of the Cu–Cu pairs at 5.31 Å, none at 5.48 Å and all at 6.24 Å", "energy_meV_per_magnetic_atom": 0.0}, {"order": "parallel spins", "energy_meV_per_magnetic_atom": 0}]}, "structure": {"cell": {"a": 5.311, "b": 9.578, "c": 6.242, "beta": 105.88}, "sites": [["K", "4g", 0, 0.1594, 0], ["Cu", "2c", 0, 0, 0.5], ["Pt", "4h", 0, 0.3341, 0.5], ["O", "4i", 0.2768, 0, 0.3424], ["O", "8j", 0.2237, 0.1771, 0.6692]], "relaxed_in": "r²SCAN", "starting_structure": "a calculated one from the Alexandria database"}, "ground_state": {"method": "r²SCAN", "program": "dft", "energy_above_hull_meV_per_atom": 0}, "notes_on_the_results": {"notes": ["By their coarse meshes of k-points, the list's energies can be several meV off.", "The lowest orders that were compared lie within 1 meV per magnetic atom of each other, so in this method the crystal would order only below about 10 K, if at all, unless other pairs of spins couple more strongly.", "The magnetic order is undecided, since the lowest states are too close to rank with confidence. One of them has a net moment of 1.0 μB per formula unit, and the values are for another. Spins are opposed in all of the Cu–Cu pairs at 5.31 Å and in half at 5.48 Å. The spins form alternating (110) layers, 4.5 Å apart.", "This is the lowest state found from seven collinear starts. The list's distances and energies, per Cu, are from rougher runs with fewer k-points, on the structure relaxed from parallel spins. With the full k-points, and relaxed only where that promised a gain, this state lies 0.4 meV per Cu below parallel spins. Relaxing this order promised next to no gain, so its structure is the one to which the parallel start relaxed. The gap depends on the order: in r²SCAN and on the same k-points, another state, with a net moment of 1.0 μB per formula unit, has a gap that is 0.11 eV narrower. The list leaves out further states, from +0.1 up.", "Without a U, the gap in r²SCAN of a compound with moments on an open d shell can be several times too narrow."]}}